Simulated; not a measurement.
{"formula": "ThMoB4", "space_group": "Cmmm", "property": "pair of antisites", "of": {"defect": "B and Mo on each other's sites", "ends_as": "another defect, in which an exchanged atom lies far from the site that it was given", "charge": 0}, "method": {"name": "r²SCAN supercell, relaxed in a fixed cell", "program": "dft", "known_error": "It wasn't checked against measurement; in our tests larger cells changed it by up to 0.52 eV, and may change it by more where the two atoms aren't neighbours or leave their sites."}, "notes": ["Two nearby atoms of unlike elements, from among B, Mo and Th, were exchanged in a ferromagnetic supercell of 72 atoms that repeats every 9.6 Å, and all atoms were relaxed in the fixed cell.", "An element's sites are numbered in the order in which the structure lists them.", "The values leave out spin–orbit coupling."], "caution": "Some of these results are doubtful; see the notes after them.", "values": {"energy_to_exchange_two_nearby_atoms_eV": 4.13}, "structure": {"cell": {"a": 7.496, "b": 9.621, "c": 3.79}, "sites": [["Th", "4i", 0, 0.1981, 0], ["Mo", "4g", 0.3291, 0, 0], ["B", "4h", 0.1299, 0, 0.5], ["B", "4j", 0, 0.4103, 0.5], ["B", "8q", 0.2206, 0.3442, 0.5]], "relaxed_in": "r²SCAN", "starting_structure": "a measured one from the Crystallography Open Database"}, "ground_state": {"method": "r²SCAN", "program": "dft", "energy_above_hull_meV_per_atom": 0, "magnetic_order": "ferromagnetic", "kind_of_order_is_decided_in_this_method": false}, "notes_on_the_results": {"notes": ["The cheapest pair that stays exchanged is B1–Mo (2.41 Å), whose exchange takes 4.13 eV.", "The exchanged Mo ends 1.1 Å and the exchanged B ends 1.0 Å from the site that it was given, so the energy is that of what the swap turns into, and not of a plain pair of antisites. The distances that shorten by 0.4 Å or more, to under 3.6 Å, are 2 B–Mo from 2.91 to 2.40 Å, 2 B–B from 2.44 to 1.79 Å, 1 Mo–Mo from 4.48 to 3.34 Å, 3 B–B from 2.43 to 1.90 Å, 1 B–Mo from 3.79 to 2.87 Å, 1 B–Mo from 3.79 to 3.07 Å and 4 more, which may include new bonds. In all, 1 B and 1 Mo move by 1.0 to 1.1 Å.", "It changes the crystal's net moment by −2.05 μB.", "A learned potential (PET-OMat) finds that B1–Mo (2.41 Å) goes back, so DFT started that pair from the undistorted crystal. Also relaxed: B3–Mo (2.44 Å), 0.25 eV higher; B1–Mo (3.93 Å), 2.46 eV higher; B1–Mo (4.48 Å), 2.63 eV higher. Part of that comparison is only on the relaxation's coarser k-points. B1–Th (2.86 Å), B2–Mo (2.44 Å), B2–Th (2.79 Å), B3–Th (2.88 Å) and B3–Th (2.85 Å) don't count, since on relaxing one of the two atoms goes back to its own site. Further pairs were relaxed only with that potential, which puts Mo–Th (3.12 Å), Mo–Th (3.17 Å), B2–Mo (5.03 Å) and 5 more higher, though it can misrank them.", "The remaining notes are on the crystal's structure and ground state.", "The magnetic order is undecided, since the lowest states are too close to rank with confidence. DFT often gives a metal weak moments that the real one lacks, so this one's may not be real."]}, "run_times": {"this_property": ["The learned potential PET-OMat, relaxations of a supercell with an antisite pair, 2 runs (72 atoms): 53 s (8 defect positions) and 72 s (9 defect positions) on 16 vCPUs (AMD EPYC).", "r²SCAN relaxation in a fixed cell, 13 runs (72 atoms, 3×3×3 k-mesh, spin-polarised): from 90 s (4 steps) to 13 min (31 steps) on 16 vCPUs (AMD EPYC), summing to 73 min.", "r²SCAN single point, 17 runs: from 69 s (72 atoms, 3×3×3 k-mesh, spin-polarised) to 7.8 min (72 atoms, 180 k-points, spin-polarised) on 16 vCPUs (AMD EPYC), summing to 38 min.", "r²SCAN single point (12 atoms, 162 k-points, spin-polarised): 29 s on 4 vCPUs (AMD EPYC).", "Together these used 30 vCPU-hours.", "Its runs, timed or not, include those on the perfect crystal."]}}